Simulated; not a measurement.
{"formula": "HgSe", "space_group": "P6_3mc", "property": "relaxed structure and formation energy", "method": {"name": "r²SCAN+rVV10", "program": "our DFT code", "known_error": "On compounds with a large volume per atom in our tests, it missed measured formation enthalpies by 0.06 eV per atom and volumes by 1.7% on average. Its competing phases and elements may have used one too. Put on one zero, their energies agreed within 0.13 meV per atom in nine of ten, but about one magnetic run in fifty ended in another state."}, "notes": ["A learned potential took the relaxation's first steps, and DFT finished it. No distortion of lower symmetry was looked for, except any that an order of spins or orbitals brings, so the crystal may be unstable against one.", "The values with spin–orbit coupling rest on a further run, with no atom moved. All the others leave it out. In our tests on six compounds, our DFT code and VASP differed by 0.01 eV per atom on average in the coupling's effect on the formation energy.", "The hull is built from a list of measured and predicted phases of these elements, in the same method. Most of those were relaxed by a learned potential and then loosely by DFT, which in a few left the potential's cell as it was."], "caution": "Some of these results are doubtful; see the notes after them.", "values": {"formation_energy_eV_per_atom": -0.225, "energy_above_hull_meV_per_atom": 29, "cohesive_energy_eV_per_atom": 1.95, "band_gap_eV": 0.0, "states_at_fermi_level_per_eV_per_atom": 0.007, "unenhanced_sommerfeld_coefficient_mJ_per_K2_per_mol_of_atoms": 0.016, "density_g_per_cm3": 8.0, "volume_Å3_per_atom": 29.03, "magnetic_order": "none", "formation_energy_with_spin_orbit_eV_per_atom": -0.237, "band_gap_with_spin_orbit_eV": 0.0, "states_at_fermi_level_with_spin_orbit_per_eV_per_atom": 0.0, "dimensions_of_bonding": 3, "is_polar": true, "nearest_neighbours_Å": {"Hg–Se": 2.66}, "neighbours": {"Hg": "4 Se (3 at 2.66 and 1 at 2.67 Å) [HgSe₄ tetrahedron]", "Se": "4 Hg (3 at 2.66 and 1 at 2.67 Å)"}, "lowest_mixture_of_other_formulas": [{"formula": "Hg2Se", "space_group": "C2/c", "share_of_atoms": 0.5, "formation_energy_eV_per_atom": -0.123, "structure_is_from": "our own calculations"}, {"formula": "HgSe2", "space_group": "Pa-3", "share_of_atoms": 0.5, "formation_energy_eV_per_atom": -0.07, "structure_is_by_analogy": true}], "energy_above_that_mixture_meV_per_atom": -128}, "measured": ["Measured on HgSe (F-43m): band gap 0.0 eV (zero-gap material).", "Measured on HgSe (F-43m): cohesive energy 80 kcal/mol.", "Measured on HgSe (F-43m): cohesive energy 344 kJ/mol (heats of formation).", "Measured on HgSe (F-43m): cohesive energy 344 kJ/mol, or 1.78 eV per atom (heats of formation).", "Measured on HgSe (tiemannite, F-43m): density 8.26 g/cm³ (given as specific gravity of mineral).", "Measured on HgSe (F-43m): density 8.25 g/cm³ (300 K).", "Measured on HgSe (sphalerite, F-43m): formation enthalpy -58.6 kJ/mol.", "Measured on HgSe (α, F-43m): formation enthalpy -58 kJ/mol, or -0.301 eV/atom (298 K, average of high-temperature measurements, third law vapour pressure).", "Measured on HgSe (sphalerite, F-43m): formation enthalpy -0.30789 eV/atom (298 K).", "Measured on HgSe (F-43m): volume 27.98 Å³/atom (diffraction).", "Measured on HgSe (F-43m): volume 28.15 Å³/atom (diffraction)."], "structure": {"cell": {"a": 4.343, "c": 7.109}, "sites": [["Hg", "2b", "1/3", "2/3", 0], ["Se", "2b", "1/3", "2/3", 0.3753]], "relaxed_in": "r²SCAN+rVV10", "before_relaxation": {"source": "a calculated one from the Open Quantum Materials Database", "space_group": "P6_3mc", "cell": {"a": 4.405, "c": 7.228}, "sites": [["Hg", "2b", "1/3", "2/3", 0], ["Se", "2b", "1/3", "2/3", 0.375]]}}, "notes_on_the_results": {"notes": ["The states at the Fermi level are averaged over about 0.1 eV. The mesh of k-points doesn't resolve so few, so they and the Sommerfeld coefficient are only rough.", "Through its 4 Se, Hg shares corners with 12 Hg (Hg–Se–Hg 109°).", "The formation energy is relative to solid Hg and trigonal Se.", "The crystal lies 29 meV per atom above another structure of this formula, one from the Materials Project in space group P3_221. That structure has a formation energy of −0.254 eV per atom and 26.2 Å³ per atom, and is listed with 6 atoms in its primitive cell. On its own mesh of k-points, that structure's gap is 1.1 eV in r²SCAN+rVV10. The Materials Project or the COD lists a sample in that space group.", "Another structure of this formula, a measured one (COD 9000047) in space group F-43m, lies 5 meV per atom below the crystal, which counts as a tie, and has nearly the same volume.", "The relaxed crystal is itself among the listed phases, one built by analogy with a form of CdSe.", "This formula's usual form at room temperature is the measured one in space group F-43m, though that isn't the lowest in this calculation.", "No lower state came from starting with parallel spins.", "Any gap is under 0.05 eV, as the valence and conduction bands touch or nearly do.", "With spin–orbit coupling any gap is at most 0.04 eV.", "Its bands, in r²SCAN+rVV10, touch or overlap only slightly, and that functional can close a real gap."]}, "run_times": {"relaxation_and_ground_state": ["The learned potential PET-MAD, first guess at the structure, which DFT may not use (4 atoms): 20 s on 4 vCPUs (AMD EPYC).", "Our DFT code, r²SCAN+rVV10 single point, 4 runs (4 atoms): from 7 s to 10 s (both of those: 320 k-points, spin-polarised, light settings) on 4 vCPUs (AMD EPYC), summing to 33 s.", "Our DFT code, r²SCAN+rVV10 relaxation (4 atoms, 405 k-points, 5 steps): 21 s on 4 vCPUs (AMD EPYC).", "Our DFT code, r²SCAN+rVV10 relaxation (4 atoms, 2,250 k-points, 3 steps): 14 s on 16 vCPUs (AMD EPYC).", "Our DFT code, r²SCAN+rVV10 single point with band energies, 2 runs (4 atoms, 486 k-points): 10 s (bands at 3 k-points) and 20 s (bands at 174 k-points) on 4 vCPUs (AMD EPYC).", "Our DFT code, r²SCAN+rVV10 single point with band energies (4 atoms, 486 k-points, bands at 502 k-points): 10 s on 16 vCPUs (AMD EPYC).", "Our DFT code, r²SCAN+rVV10 single point with density of states (4 atoms, 1,352 k-points): 28 s on 4 vCPUs (AMD EPYC).", "Our DFT code, r²SCAN+rVV10+SOC single point with density of states (4 atoms, 1,352 k-points): 48 s on 16 vCPUs (AMD EPYC).", "Our DFT code, r²SCAN+rVV10+SOC single point with band energies (4 atoms, 1,352 k-points, bands at 9 k-points): 17 s on 16 vCPUs (AMD EPYC).", "Together these used 33 vCPU-minutes."]}}